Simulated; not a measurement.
{"formula": "MgCu5Zn2", "space_group": "Immm", "property": "optical response and colour of a metal", "method": {"name": "r²SCAN", "program": "dft", "known_error": "In our tests on 21 metals, its reflectance near 633 nm missed the measured one by 4 percentage points in the median, but by 19 to 28 in copper, TiN and AuAl₂, and in an earlier test by 38 in VN."}, "notes": ["The spectrum is that of independent particles, without local fields or spin–orbit coupling. The free electrons' damping isn't calculated, but taken as 0.1 eV. The transitions between bands are smeared by 0.1 eV, and their lifetimes, which would smooth peaks and dips, are left out.", "A reflectance is a flat surface's at normal incidence, and the colour is that of its mirror reflection in daylight. They and ε are means over polarisations. The film is free-standing and has that mean ε, and the sunlight is AM1.5G. The sphere is far smaller than the wavelength, and a value for a range is a mean over photon energy.", "r²SCAN puts the filled d bands of Cu too high, so any transitions from them begin too low, in a true metal by some tenths of an eV.", "The lowest plasmon is taken as the first energy at which ε₁ rises through zero with an ε₂ under 2, or under 5 if that zero is sharp. The strongest peak of energy loss can lie far higher. Over 8 eV ε₁ often grazes zero, so the plasmon can be many eV wide, and another zero could have counted. Its energy hasn't been tested against measurement."], "values": {"unscreened_plasma_energy_of_free_electrons_eV": 7.81, "least_unscreened_plasma_energy_over_polarisations_eV": 7.61, "polarisation_of_plasmon_and_onset": "none, as they are those of the mean ε", "lowest_plasmon_eV": 12.32, "interband_onset_eV": null, "reflectance_percent": {"450 nm": 62, "550 nm": 75, "633 nm": 79, "650 nm": 80}, "permittivity_at_633_nm": {"ε1": -17, "ε2": 13}, "interband_ε2": {"0.5 eV": 74, "0.75 eV": 34, "1 eV": 18, "1.25 eV": 15, "1.5 eV": 13, "2 eV": 11, "3 eV": 7.4, "5 eV": 5.4}, "plasmonic_quality_−ε1/ε2_at_633_nm": 1.4, "colour_CIELAB": {"L*": 89, "a*": -1, "b*": 11, "C*": 11}, "sunlight_absorbed_by_an_opaque_piece_percent": 21, "daylight_through_a_10_nm_film_percent": 31, "width_of_hyperbolic_range_eV": 0.0, "absorption_of_a_small_sphere_in_water_um2_per_um3": {"400 to 700 nm": 21, "700 to 1350 nm": 2.4}, "mean_interband_ε2_from_800_to_2500_nm": 26}, "structure": {"cell": {"a": 2.666, "b": 7.878, "c": 9.882}, "sites": [["Mg", "2a", 0, 0, 0], ["Cu", "2d", 0.5, 0, 0.5], ["Cu", "8l", 0, 0.2287, 0.3717], ["Zn", "4j", 0.5, 0, 0.2511]], "relaxed_in": "r²SCAN", "starting_structure": "a calculated one from the Alexandria database"}, "ground_state": {"method": "r²SCAN", "program": "dft", "energy_above_hull_meV_per_atom": 90, "magnetic_order": "none"}, "notes_on_the_results": {"notes": ["The free electrons' plasma energy is 7.81 eV (7.6 along a, 7.8 along b and 8.0 along c). With the transitions between bands, the lowest plasmon lies at 12.32 eV, where the mean ε₁ rises through zero and ε₂, with the free electrons' part, is 1.2.", "The mean ε₂ of the transitions between bands is already over 1 at 0.3 eV, the lowest energy that is looked at, so no onset is given. A clear window, in which it stays under 1 just above the plasmon, is looked for only where the plasmon lies under 5 eV.", "At 633 nm, by axis, ε is −18 + 22i along a, −18 + 7.9i along b and −16 + 8.4i along c. Depending on the polarisation, it reflects 74% along a, 84% along b and 80% along c, a contrast of 10 points.", "The absorption of a small sphere of it in water has no strong, clear peak between 0.5 and 5 eV, but rises to 98 μm² per μm³ by 5 eV. The sphere's plasmon needs ε₁ near −3.5 and a small ε₂."]}, "run_times": {"this_property": ["r²SCAN single point with independent-particle optics (8 atoms, 576 k-points, 288-point k-mesh for the optics, 101 bands, k·p interpolation between the k-points): 2.5 min on 4 vCPUs (Intel Xeon)."]}}